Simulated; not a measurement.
{"formula": "CsBC2F8", "space_group": "P2_1/m", "property": "orbital make-up of the electronic states", "method": {"name": "r²SCAN, with Löwdin's projections of the states", "program": "our DFT code", "known_error": "In our tests on 61 crystals, our DFT code and VASP agreed within 0.05 eV on a centre and 1 point on a share nine times in ten, but another choice of orbitals often changes a share by 10 to 60% of itself, and typically moves a centre by 0.1 eV, or by 0.3 for an early metal's d and 0.7 for a metal's p."}, "notes": ["Our DFT code projects the states on free atoms' orbitals, made orthogonal by Löwdin's method, and our own script averages over energy, so counts and shares are approximate.", "A shell's centre is the mean energy of the middle 80% of its filled states, over all its element's atoms, and its marks are the means around their 10% and 90% points. Its count includes its share of the bonds, so a formally empty shell has one too.", "What a shell has below the lowest energy that is counted, as in the 2s bands of N, O and F, is left out, so its count can be short.", "Energies are from the valence-band top, and states are counted down to −12 eV, or −17 for Cs 5p. A shell may have gaps between its marks, so its centre is a mean and needn't be a level. Weight in a distant band can pull a mark far out, and the centre too.", "The shares of the highest filled and the lowest empty state are means over any states that are degenerate with them. Those within 0.3 eV can differ, since a flatter band nearby can outweigh that state.", "The empty d shell of Cs isn't projected on, so the other atoms' shares take in part of that weight.", "These states are calculated without spin–orbit coupling, which would split Cs 5p.", "The remaining notes are on the crystal's structure and ground state.", "The gap of a halide in r²SCAN is typically 25 to 35% too narrow, by our tests."], "caution": "Some of these results are doubtful; see the notes after them.", "values": {"filled_shells": {"Cs 5p": {"electrons_per_atom": 6.0, "centre_eV": -5.4, "lower_mark_eV": -5.9, "upper_mark_eV": -4.4}, "B 2p": {"electrons_per_atom": 1.4, "centre_eV": -4.51, "lower_mark_eV": -8.9, "upper_mark_eV": -0.2}, "C 2p": {"electrons_per_atom": 1.7, "centre_eV": -6.61, "lower_mark_eV": -8.2, "upper_mark_eV": -0.6}, "F 2p": {"electrons_per_atom": 5.4, "centre_eV": -4.28, "lower_mark_eV": -8.1, "upper_mark_eV": -2.2}}, "shares_within_0.3_eV_of_the_valence_band_top_percent": {"F 2p": 55, "C 2p": 20, "B 2p": 12, "the rest": 14}, "shares_within_0.3_eV_of_the_conduction_band_bottom_percent": {"C 2p": 11, "F 2p": 6, "B 2p": 5, "the rest": 78}, "shares_of_the_highest_filled_state_percent": {"F 2p": 56, "C 2p": 20, "B 2p": 12, "the rest": 13}, "shares_of_the_lowest_empty_state_percent": {"C 2p": 5, "F 2p": 2, "B 2p": 1, "the rest": 91}}, "structure": {"cell": {"a": 5.966, "b": 7.516, "c": 8.189, "beta": 101.09}, "sites": [["Cs", "2e", 0.0113, 0.25, 0.2248], ["B", "2e", 0.6815, 0.25, 0.799], ["C", "2e", 0.422, 0.25, 0.8366], ["C", "2e", 0.6874, 0.25, 0.5975], ["F", "2e", 0.4253, 0.25, 1.0041], ["F", "2e", 0.4783, 0.25, 0.4949], ["F", "4f", 0.2018, 0.6061, 0.451], ["F", "4f", 0.2062, 0.5971, 0.1268], ["F", "4f", 0.2953, 0.1057, 0.7757]], "relaxed_in": "r²SCAN", "starting_structure": "a measured one from the Crystallography Open Database"}, "ground_state": {"method": "r²SCAN", "program": "our DFT code", "energy_above_hull_meV_per_atom": 310, "magnetic_order": "none"}, "notes_on_the_results": {"notes": ["The highest energy at which Cs 5p holds most of the states is −5.03 eV, and the next band begins 0.10 eV above that.", "The rest of the states lies in shells that aren't named, such as most elements' outer s, or in no orbital, as between the atoms. At the conduction-band bottom it is so large that the named shells are a poor description. Most metals' empty p shells aren't projected on, so their neighbours' counts and shares take in part of that weight."]}, "run_times": {"this_property": ["Our DFT code, r²SCAN single point with density of states (24 atoms, 60 k-points, 560-point k-mesh for the density of states): 25 s on 16 vCPUs (AMD EPYC)."]}}